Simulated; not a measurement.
{"formula": "Na8AuHg2", "space_group": "C2/m", "property": "Bader charges", "method": {"name": "r²SCAN, with Bader's analysis of the density", "program": "our DFT code", "known_error": "In our tests on over 100 crystals, our DFT code's and VASP's mean charges of an element differed by 0.01 e in the median, and by about 0.3 e at most, in perchlorates, where our DFT code's match a calculation with all the electrons."}, "notes": ["A Bader charge is not an oxidation state: in a salt it's usually smaller, and in an alloy it also counts how the atoms share the space.", "Our own script averages the atoms' charges, and gives any maximum of the density on a bond between two like atoms of a non-metal or metalloid to those atoms.", "Electrons between the atoms, as in an electride, count as an atom's unless the density has a maximum there.", "The values leave out spin–orbit coupling."], "structure": {"cell": {"a": 17.948, "b": 5.152, "c": 7.124, "beta": 110.32}, "sites": [["Na", "4i", 0.0975, 0, 0.4328], ["Na", "4i", 0.1575, 0, 0.9489], ["Na", "4i", 0.2982, 0, 0.718], ["Na", "4i", 0.4803, 0, 0.2146], ["Au", "2a", 0, 0, 0], ["Hg", "4i", 0.3207, 0, 0.3046]], "relaxed_in": "r²SCAN", "starting_structure": "a calculated one from the Alexandria database"}, "values": {"mean_charges_e": {"Na": 0.71, "Au": -2.01, "Hg": -1.84}, "mean_basin_volumes_Å3": {"Na": 13.0, "Au": 66.6, "Hg": 69.3}}, "ground_state": {"method": "r²SCAN", "program": "our DFT code", "energy_above_hull_meV_per_atom": 11, "magnetic_order": "none"}, "run_times": {"this_property": ["Our DFT code, r²SCAN single point with Bader charges (11 atoms, 336 k-points): 26 s on 16 vCPUs (Intel Xeon)."]}}